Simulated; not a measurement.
{"formula": "Mn2InGaO6", "space_group": "R3", "property": "magnetic ground state among collinear orders", "method": {"name": "r²SCAN+U (U = 1.7 eV on Mn)", "program": "dft", "known_error": "On oxides and halides with a U in our tests, it told rightly whether a magnet has a net moment or is an antiferromagnet in 158 of 184, missed measured ordered moments by 0.3 μB on average, and gave an order to 10 of 11 that really have none. Its competing phases and elements may have used one too. Put on one zero, their energies agreed within 0.13 meV per atom in nine of ten, but about one magnetic run in fifty ended in another state."}, "notes": ["The moments are spins alone, and a site's is that within a sphere whose radius is about 0.4 of its atom's shortest bond.", "A label such as Mn1 counts that element's sites, in the structure's order.", "In our tests on oxides, the gap in r²SCAN with a U missed measured ones by 0.5 eV on average, and was about as often too wide as too narrow."], "caution": "Some of these results are doubtful; see the notes after them.", "values": {"magnetic_order": "ferromagnetic", "kind_of_order_is_decided_in_this_method": true, "net_moment_μB_per_formula_unit": 8.0, "magnetisation_T": 0.87, "site_moments_μB": {"Mn1": 2.91, "Mn2": 4.06}, "list_of_orders": [{"order": "parallel spins", "energy_meV_per_magnetic_atom": 0}, {"order": "spins opposed in 1/6 of the Mn1–Mn2 pairs at 3.64 Å and 1/6 at 3.93 Å", "energy_meV_per_magnetic_atom": 10.6}, {"order": "spins opposed in all of the Mn1–Mn2 pairs at 3.64 Å and none at 3.93 Å", "energy_meV_per_magnetic_atom": 16.3}, {"order": "spins opposed in 1/3 of the Mn1–Mn2 pairs at 3.64 Å and 1/3 at 3.93 Å", "energy_meV_per_magnetic_atom": 23}, {"order": "spins opposed in none of the Mn1–Mn2 pairs at 3.64 Å and all at 3.93 Å", "energy_meV_per_magnetic_atom": 45}]}, "structure": {"cell": {"a": 5.135, "c": 14.094}, "sites": [["Mn", "3a", 0, 0, 0], ["Mn", "3a", 0, 0, 0.4833], ["In", "3a", 0, 0, 0.2065], ["Ga", "3a", 0, 0, 0.6916], ["O", "9b", 0.0112, 0.628, 0.264], ["O", "9b", 0.0435, 0.3612, 0.7523]], "relaxed_in": "r²SCAN+U (U = 1.7 eV on Mn)", "starting_structure": "a calculated one from the Alexandria database"}, "ground_state": {"method": "r²SCAN+U", "program": "dft", "energy_above_hull_meV_per_atom": 48}, "notes_on_the_results": {"notes": ["By their coarse meshes of k-points, the list's energies can be several meV off.", "The pairs that O bridges at over 140° are Mn–O–Mn at 3.93 Å (141°).", "This is the lowest state found from nine collinear starts. The list's distances and energies, per Mn, are from rougher runs with fewer k-points, on the structure relaxed from parallel spins. An order that turns over less often, as with two layers up and two down, lies closer to parallel spins, at +10.6 meV per Mn in the rougher runs, but isn't counted as the best other state. At least one more order whose period is longer than the shortest in its direction lies closer too, and isn't counted either. The list leaves out further states, from +24 up."]}}